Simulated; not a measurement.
{"formula": "AgMgF3", "space_group": "Pnma", "property": "lattice thermal conductivity", "of": {"temperature_K": 600}, "method": {"name": "the phonons' Boltzmann equation with three-phonon, four-phonon and isotope scattering, and wave-like tunnelling between branches, on forces from r²SCAN", "program": "The DFT code, phono3py 4.13 and FourPhonon 1.3, with our own scripts for the force constants", "known_error": "In our tests near 300 K, some in PBEsol, crystals that were too anharmonic for this method or had imaginary modes came out at 0.3 to 4 times the measured value."}, "notes": ["The crystal is taken as perfectly ordered, and any mixing of its elements on one kind of site, as in a solid solution, would usually lower the conductivity, and greatly if their masses differ widely.", "An element's sites are numbered in the order in which the structure lists them.", "Wavevectors q are in the reciprocal axes of the conventional cell.", "The remaining notes are on the crystal's structure and ground state.", "r²SCAN puts Cu's and Ag's filled d levels too high, so such a compound's gap is typically 1 to 2 eV too narrow, and can close."], "caution": "Some of these results are doubtful; see the notes after them.", "structure": {"cell": {"a": 5.539, "b": 7.773, "c": 5.53}, "sites": [["Ag", "4c", 0.015, 0.25, 0.5044], ["Mg", "4a", 0, 0, 0], ["F", "4c", 0.4925, 0.25, 0.4299], ["F", "8d", 0.2307, 0.5364, 0.2694]], "relaxed_in": "r²SCAN", "starting_structure": "a calculated one from the Alexandria database"}, "values": {"conductivity_W_per_m_K": null}, "ground_state": {"method": "r²SCAN", "program": "dft", "energy_above_hull_meV_per_atom": 0, "magnetic_order": "none"}, "notes_on_the_results": {"notes": ["The conductivity isn't settled, since in displacements as large as thermal motion's at 600 K the cubic forces are 31.5% of the harmonic ones, and we trust force constants of the lattice at rest only up to 30%. The fitted force constants give no imaginary phonon.", "Its phonons' widths are on average 21.0% of their frequencies, counting none as over 100%, where we trust this perturbation theory only up to 8%. Without four-phonon scattering, whose calculated rates are unsure once they are so high, the mean width would be 12.1%. The solution itself came to 1.40 W/(m K), as a mean over directions. That and the figures below may be far off, and count as no values. In our tests, crystals that were too anharmonic mostly came out at 0.4 to 0.9 times their measured conductivities, but CuI at 4 times. The force constants were fitted to the forces in 70 randomly displaced supercells, with Born charges found by perturbation theory with r²SCAN.", "By direction, the solution came to 1.37 W/(m K) along a, 1.36 along b and 1.47 along c.", "The heat capacity is 3.35 MJ/(m³ K). In displacements as large as classical thermal motion's, the cubic forces are 31% of the harmonic ones. The strongest bonds set that figure, which says little of a loosely held atom. Over all the modes, most of which carry little heat, the phonons' widths are on average 21.0% of their frequencies, and would be 12.1% without four-phonon scattering. Four-phonon collisions make 32% of the scattering of those that carry the heat.", "Half of the heat is carried by phonons below 277 cm⁻¹, and nine tenths below 430, in a spectrum that reaches 563. Half is carried by free paths of over 0.56 nm, in modes that hold 8.3% of the heat capacity. Half is carried by phonons that are faster than 2.4 km/s, and half by those that live longer than 0.21 ps. These medians follow whichever modes still carry the heat, so more scattering can raise them.", "By frequency, in steps of 50 cm⁻¹ from zero, the shares of the heat are 19, 5, 4, 5, 9, 13, 19, 12, 6 and 5%, with 3% above 500. By branch, counted from the lowest at each wavevector, the first 6 carry 6, 13, 2, 2, 0 and 0%, and the other 54 together 77%.", "These are the 8 modes with the largest shares of the heat on this mesh of 405 wavevectors, each with its number of equivalent wavevectors, its frequency, speed and lifetime, and their joint share: branch 2 at q = (1/9, 0, 1/9), ×4, 25 cm⁻¹, 2.5 km/s, 10 ps, 2.6%; branch 2 at q = (1/9, 0, 0), ×2, 18 cm⁻¹, 2.6 km/s, 10 ps, 1.6%; branch 1 at q = (0, 1/5, 0), ×2, 22 cm⁻¹, 2.5 km/s, 7.0 ps, 1.4%; branch 2 at q = (0, 0, 1/9), ×2, 18 cm⁻¹, 2.6 km/s, 8.4 ps, 1.3%; branch 2 at q = (1/9, 1/5, 1/9), ×8, 33 cm⁻¹, 2.3 km/s, 2.2 ps, 1.0%; branch 2 at q = (0, 1/5, 0), ×2, 22 cm⁻¹, 2.4 km/s, 4.9 ps, 0.9%; branch 2 at q = (2/9, 0, 1/9), ×4, 37 cm⁻¹, 2.1 km/s, 4.3 ps, 0.7%; branch 1 at q = (1/9, 0, 1/9), ×4, 25 cm⁻¹, 2.4 km/s, 2.7 ps, 0.7%. The modes nearest Γ also stand for the longer waves that the mesh misses, so their shares, and those of the lowest frequencies, depend on the mesh. The four-phonon rates are sampled at random, so the lifetime and share of a mode that is scattered mostly that way can be far off.", "It would be 28% higher without four-phonon scattering, the same with one isotope of each element, and 1% lower by relaxation times, which treat every collision as resisting the flow. Tunnelling between modes gives 56% of it, or 0.78 W/(m K), which is left out of the shares of the heat above. Our own correction for the longest sound waves, which phono3py's mesh samples poorly, gives 2% of the conductivity. In grains of 100 nm, whose walls scatter every phonon, it is 1.38 W/(m K), or 99% as much. That includes 0.78 W/(m K) of tunnelling, which was calculated again with the walls' scattering added to the modes' widths. Of the heat in those grains, tunnelling aside, half is carried below 281 cm⁻¹ and nine tenths below 432, and the lowest three branches carry 19%. With tunnelling, the conductivity within such a grain is 1.35 W/(m K) along a, 1.34 along b and 1.45 along c. Tunnelling isn't calculated again for the mean values without four-phonon scattering and with one isotope of each element, but is held at 0.78 W/(m K).", "By the fitted force constants, the lowest optical mode at Γ is 27 cm⁻¹, with 58% of its kinetic energy on F (55% on F2) and 42% on Ag; and the lowest mode of the waves that double the cell, at q = (0, 1/2, 0), is 35 cm⁻¹, with 55% of its kinetic energy on Ag and 44% on F (43% on F2). Under 40 cm⁻¹ the fit can be off by tens of cm⁻¹, and can hide a weak instability. A mode can be low because its atoms are heavy, so these shares needn't show which atom is held most loosely.", "At 600 K its phonons are strongly damped. Heat then also shifts their frequencies, which is left out, and can change the value by a third or more.", "A separate calculation of its harmonic spectrum, by frozen waves, found no imaginary mode at its own wavevectors."]}, "run_times": {"this_property": ["Drawing of randomly displaced supercells: 2 s on 4 vCPUs (AMD EPYC).", "r²SCAN single point, 68 runs: from 7 s (80 atoms, 4 k-points) to 21 s (100 atoms, 2×2×2 k-mesh) on 16 vCPUs (AMD EPYC), summing to 14 min.", "r²SCAN single point, 6 runs (60 atoms, 6 k-points): 17 to 25 s each on 4 vCPUs (AMD EPYC), summing to 2.1 min.", "r²SCAN DFPT permittivity and Born charges with their ground state (20 atoms, 72 k-points, further k-points of its own for the field's response): 37 s on 16 vCPUs (AMD EPYC).", "phono3py and FourPhonon, phonon Boltzmann transport with three-phonon scattering and randomly sampled four-phonon processes, after a fit of force constants to given forces (20 atoms, 405 three-phonon q-points): 4.8 min on 16 vCPUs (AMD EPYC).", "Together these used 5.3 vCPU-hours."]}}